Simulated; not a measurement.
{"formula": "Tm2Si2O7", "space_group": "P-1", "property": "refractive index and optical absorption", "method": {"name": "r²SCAN by independent particles, moved to HSE06's gap, without excitons, local fields, phonons or spin–orbit coupling", "program": "our DFT code", "known_error": "We have no test with 4f electrons held in the core, and in our tests on 54 other crystals with direct gaps over 1.2 eV, it missed the refractive index measured below the gap by 3% on average."}, "notes": ["The 4f electrons of Tm are held in the core, so every transition from or to them is missing, and the real crystal can absorb light below these onsets.", "The onsets share the error of HSE06's gap. In our tests on 19 crystals other than halides to which it gave over 6 eV, HSE06 missed the measured gap, mostly an edge of absorption, by 0.65 eV on average, and was usually too narrow.", "The remaining notes are on the crystal's structure and ground state.", "A real form can lie above another if it is made at high pressure or temperature. DFT can also misrank two forms, as r²SCAN puts rutile above anatase, and hcp Co above bcc.", "Tm is calculated as trivalent, with its 4f electrons held in the core, so their moment and levels are left out. Its PAW file is pslibrary's, regenerated with an added f projector that was set by agreement with VASP.", "Tm's empty 4f level may really lie below the conduction band, and narrow the gap.", "The gap in r²SCAN is usually too narrow, unless a real 4f level lies inside it."], "caution": "The crystal's structure or ground state is in some doubt; see the notes after the results.", "values": {"refractive_index_at_long_wavelengths": 1.76, "electronic_permittivity": 3.11, "refractive_index_at_589_nm": 1.78, "refractive_index_at_589_nm_by_polarisation": {"at 36° from c": 1.77, "at 17° from b": 1.78, "at 39° from a": 1.8}, "birefringence_at_long_wavelengths": 0.028, "birefringence_at_589_nm": 0.029, "abbe_number": 68, "onset_of_direct_absorption_at_1_per_μm_eV": 7.09, "onset_above_band_gap_eV": 0.59, "onset_of_direct_absorption_at_10_per_μm_eV": 7.86, "direct_absorption_at_589_nm_per_μm": 0, "efficiency_of_an_ideal_solar_cell_0.5_μm_thick_by_direct_absorption_percent": 0.0}, "structure": {"cell": {"a": 6.525, "b": 6.55, "c": 11.901, "alpha": 94.32, "beta": 91.5, "gamma": 92.24}, "sites": [["Tm", "2i", 0.0481, 0.327, 0.114], ["Tm", "2i", 0.1168, 0.0901, 0.3558], ["Tm", "2i", 0.3225, 0.827, 0.1113], ["Tm", "2i", 0.3705, 0.2113, 0.6344], ["Si", "2i", 0.1417, 0.6247, 0.377], ["Si", "2i", 0.1576, 0.1484, 0.8856], ["Si", "2i", 0.3785, 0.7217, 0.5941], ["Si", "2i", 0.4878, 0.6637, 0.8255], ["O", "2i", -0.0015, 0.6651, 0.0818], ["O", "2i", 0.0017, 0.9839, 0.8145], ["O", "2i", 0.0408, 0.2272, 0.5812], ["O", "2i", 0.0722, 0.4123, 0.3075], ["O", "2i", 0.2259, 0.9012, 0.6239], ["O", "2i", 0.2297, 0.0827, 0.0074], ["O", "2i", 0.2834, 0.5715, 0.4873], ["O", "2i", 0.2882, 0.7837, 0.3105], ["O", "2i", 0.2984, 0.705, 0.9068], ["O", "2i", 0.3539, 0.2095, 0.8154], ["O", "2i", 0.3509, 0.4884, 0.1238], ["O", "2i", 0.3848, 0.1362, 0.2139], ["O", "2i", 0.402, 0.5604, 0.6938], ["O", "2i", 0.4116, 0.1725, 0.4485]], "relaxed_in": "r²SCAN", "starting_structure": "a measured one from the Crystallography Open Database"}, "ground_state": {"method": "r²SCAN", "program": "our DFT code", "energy_above_hull_meV_per_atom": 22, "magnetic_order_without_4f_moments": "none"}, "notes_on_the_results": {"notes": ["Every transition is moved up by 1.07 eV, which makes the least direct gap 6.65 eV, as in HSE06. The band gap in HSE06 is 6.49 eV, and without phonons nothing is absorbed between the two.", "The transition across r²SCAN's least direct gap, at Γ, is forbidden or nearly so: its Kane energy 2|p|²/m is under 0.01 eV. The first transition at that point whose mean Kane energy is 1 eV or more lies 0.73 eV higher.", "Direct absorption that is under 1 per μm, but can still matter in a thick piece, begins at the least direct gap of 6.65 eV.", "Some polarisation reaches 1 per μm at 6.98 eV, and at 7.27 eV all of them do, a spread of 0.29 eV. The first polarisation lies at 43° from a and the last at 28° from c, 76° apart.", "Up to 14 eV, the mean ε₂, smoothed by 0.1 eV, has a peak of 4.2 at 12.0 eV.", "The remaining notes are on the crystal's structure and ground state.", "The crystal lies 22 meV per atom above another structure of this formula, a measured one (COD 2239660) in space group C2/m."]}, "run_times": {"this_property": ["Our DFT code, HSE06 single point with band energies (44 atoms, 12 k-points, bands at 6 k-points): 13 min on 16 vCPUs (Intel Xeon).", "Our DFT code, r²SCAN single point with independent-particle optics (44 atoms, 36 k-points, 18-point k-mesh for the optics, 308 bands, k·p interpolation between the k-points): 2.0 min on 16 vCPUs (Intel Xeon).", "Our DFT code, r²SCAN single point with independent-particle optics (44 atoms, 36 k-points, 1 k-point for the optics, 122 empty bands): 43 s on 16 vCPUs (Intel Xeon).", "Together these used 4.2 vCPU-hours."]}}